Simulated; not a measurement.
{"formula": "Sc4PTeSe2", "space_group": "P2/m", "property": "orbital make-up of the electronic states", "method": {"name": "r²SCAN, with Löwdin's projections of the states", "program": "our DFT code", "known_error": "In our tests on 61 crystals, our DFT code and VASP agreed within 0.05 eV on a centre and 1 point on a share nine times in ten, but another choice of orbitals often changes a share by 10 to 60% of itself, and typically moves a centre by 0.1 eV, or by 0.3 for an early metal's d and 0.7 for a metal's p."}, "notes": ["Our DFT code projects the states on free atoms' orbitals, made orthogonal by Löwdin's method, and our own script averages over energy, so counts and shares are approximate.", "A shell's centre is the mean energy of the middle 80% of its filled states, over all its element's atoms, and its marks are the means around their 10% and 90% points. Its count includes its share of the bonds, so a formally empty shell has one too.", "Energies are from the Fermi level, and states are counted down to −17 eV. A shell may have gaps between its marks, so its centre is a mean and needn't be a level. Weight in a distant band can pull a mark far out, and the centre too.", "Densities of states are of both spins, and are converged to about 5%, except beside narrow peaks and in dips. Those at the Fermi level are averaged over about 0.1 eV, so beside a steep edge they take in its tail.", "The rest of the states lies in shells that aren't named, such as most elements' outer s, or in no orbital, as between the atoms. Most metals' empty p shells aren't projected on, so their neighbours' counts and shares take in part of that weight.", "The d shell of Sc is wide enough to take in part of the neighbours' states, so its weight in the filled states and at the Fermi level can be too high.", "These states are calculated without spin–orbit coupling, which would split Se 4p and Te 5p."], "values": {"filled_shells": {"Sc 3d": {"electrons_per_atom": 1.9, "centre_eV": -3.08, "lower_mark_eV": null, "upper_mark_eV": -0.3}, "P 3p": {"electrons_per_atom": 4.1, "centre_eV": -3.67, "lower_mark_eV": -5.4, "upper_mark_eV": -2.8}, "Te 5s": {"electrons_per_atom": 1.7, "centre_eV": -12.81, "lower_mark_eV": -13.1, "upper_mark_eV": -11.9}, "Te 5p": {"electrons_per_atom": 4.6, "centre_eV": -4.38, "lower_mark_eV": -5.9, "upper_mark_eV": -2.9}, "Se 4p": {"electrons_per_atom": 4.8, "centre_eV": -4.81, "lower_mark_eV": -6.2, "upper_mark_eV": -3.2}}, "states_at_the_fermi_level_per_eV_per_atom": 0.49, "mean_states_per_eV_per_atom_in_ranges_from_the_fermi_level": {"−1.5 to 0 eV": 0.25, "−0.3 to 0 eV": 0.42, "0 to 0.3 eV": 0.51, "0 to 1.5 eV": 0.99}, "shares_at_the_fermi_level_percent": {"Sc 3d": 88, "Se 4p": 3, "Te 5p": 2, "P 3p": 1, "the rest": 6}, "states_at_the_fermi_level_per_eV_per_atom_of_its_element": {"Sc 3d": 0.85, "P 3p": 0.04, "Te 5s": 0.004, "Te 5p": 0.061, "Se 4p": 0.065}}, "structure": {"cell": {"a": 6.743, "b": 3.889, "c": 6.884, "beta": 109.25}, "sites": [["Sc", "2m", 0.2536, 0, 0.7856], ["Sc", "2n", 0.2349, 0.5, 0.2189], ["P", "1a", 0, 0, 0], ["Te", "1f", 0, 0.5, 0.5], ["Se", "1e", 0.5, 0.5, 0], ["Se", "1g", 0.5, 0, 0.5]], "relaxed_in": "r²SCAN", "starting_structure": "a calculated one from the Alexandria database"}, "ground_state": {"method": "r²SCAN", "program": "our DFT code", "energy_above_hull_meV_per_atom": 60, "magnetic_order": "none"}, "notes_on_the_results": {"notes": ["Part of Sc 3d lies far down, among the s bands, which pull its lower mark down to −8.1 eV, so that isn't given as a value.", "Within 1.5 eV of the Fermi level the density of states, per eV and atom and averaged over about 0.1 eV, is highest (2.17) at the upper end of that range. Within 1.5 eV of the Fermi level it is lowest (0.016) at the lower end of that range."]}, "run_times": {"this_property": ["Our DFT code, r²SCAN single point with density of states (8 atoms, 324 k-points, 1,870-point k-mesh for the density of states): 34 s on 16 vCPUs (AMD EPYC)."]}}